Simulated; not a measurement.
{"formula": "K2NaPuF6", "space_group": "P2_1/c", "property": "relaxed structure and formation energy", "method": {"name": "r²SCAN", "program": "dft", "known_error": "On compounds of Pa to Cm in our tests, with or without rVV10, it missed over 50 measured formation enthalpies by 0.07 to 0.08 eV per atom and 147 volumes by 2.2% on average."}, "notes": ["A learned potential took the relaxation's first steps, and DFT finished it. No distortion of lower symmetry was looked for, except any that an order of spins or orbitals brings, so the crystal may be unstable against one.", "The values with spin–orbit coupling rest on a further run, with no atom moved and the spins started along c. All the others leave it out. With Pa to Cm we haven't tested the coupling's effect on the formation energy against measurement, and it can differ much between functionals and between programs.", "The hull is built from a list of measured and predicted phases of these elements, in the same method. Most of those were relaxed by a learned potential and then loosely by DFT, which in a few left the potential's cell as it was.", "In our tests the cohesive energies of Th to Cm missed by up to 1 eV per atom.", "The density takes Pu's mass number as 244.", "A label such as F1 counts that element's sites, in the structure's order.", "The formation energy is relative to bcc K, bcc Na, distorted δ-Pu (not its usual form, antiferromagnetic in r²SCAN, unlike the real metal) and F₂ molecules.", "Our list of phases has no other structure of this formula, so none was compared.", "A partly filled 5f shell has several states in r²SCAN, and a calculation can end in one that is up to 0.1 eV per atom above the lowest, with another gap and another ranking of the magnetic orders.", "The moments on plutonium are the spins alone, without the orbital moment, which opposes the spin and is usually as large or larger. The real moments on plutonium, and their order, may be quite different, or they may vanish. With five 5f electrons plutonium's real moment is about 1 μB at most, and with six it is zero, so a larger spin here doesn't mean a larger real moment.", "Plutonium has no stable isotope, so this crystal is radioactive.", "With spin–orbit coupling a gap in r²SCAN is usually too narrow, so it needn't be nearer the real one than the gap without.", "r²SCAN can choose the wrong magnetic order, or give one to a crystal that really has none."], "caution": "Some of these results are doubtful; see the notes after them.", "values": {"formation_energy_eV_per_atom": -3.41, "energy_above_hull_meV_per_atom": 48, "cohesive_energy_eV_per_atom": 4.54, "band_gap_eV": 1.42, "gap_is_direct": true, "least_direct_gap_eV": 1.42, "density_g_per_cm3": 4.42, "volume_Å3_per_atom": 17.24, "magnetic_order": "ferromagnetic", "kind_of_order_is_decided_in_this_method": false, "net_moment_μB_per_formula_unit": 5.0, "formation_energy_with_spin_orbit_eV_per_atom": -3.397, "band_gap_with_spin_orbit_eV": 1.25, "dimensions_of_bonding": 3, "is_polar": false, "nearest_neighbours_Å": {"Pu–F": 2.27, "Na–F": 2.31, "K–F": 2.64}, "neighbours": {"K": "8 F at 2.64 to 3.21 Å [1 more F at 3.62 Å]", "Na": "6 F at 2.31 Å [NaF₆ octahedron, angles 87 to 93°]", "Pu": "6 F (4 at 2.27 and 2 at 2.31 Å) [PuF₆ octahedron, angles 86 to 94°]", "F1": "1 Pu at 2.27 Å, 1 Na at 2.31 Å and 3 K (1 at 2.66, 1 at 2.84 and 1 at 3.17 Å)", "F2": "1 Pu at 2.27 Å, 1 Na at 2.31 Å and 3 K (1 at 2.65, 1 at 2.88 and 1 at 3.21 Å)", "F3": "1 Na at 2.31 Å, 1 Pu at 2.31 Å and 2 K at 2.64 and 2.69 Å"}, "shortest_distances_of_other_pairs_Å": {"K–Na": 3.61, "K–Pu": 3.62}, "lowest_mixture_of_other_formulas": [{"formula": "KPuF4", "space_group": "Pnma", "share_of_atoms": 0.6, "formation_energy_eV_per_atom": -3.803, "structure_is_by_analogy": true}, {"formula": "KF", "space_group": "Fm-3m", "share_of_atoms": 0.2, "formation_energy_eV_per_atom": -2.929, "structure_is_from": "the Materials Project"}, {"formula": "NaF", "space_group": "Fm-3m", "share_of_atoms": 0.2, "formation_energy_eV_per_atom": -2.951, "structure_is_from": "the Materials Project"}], "energy_above_that_mixture_meV_per_atom": 48}, "structure": {"cell": {"a": 6.15, "b": 6.349, "c": 10.672, "beta": 124.16}, "sites": [["K", "4e", 0.2312, 0.0499, 0.7496], ["Na", "2a", 0, 0, 0], ["Pu", "2d", 0.5, 0, 0.5], ["F", "4e", 0.1549, 0.2067, 0.4449], ["F", "4e", 0.2422, 0.7127, 0.4464], ["F", "4e", 0.3487, 0.043, 0.2486]], "relaxed_in": "r²SCAN", "before_relaxation": {"source": "a calculated one from the Alexandria database", "space_group": "P2_1/c", "cell": {"a": 6.25, "b": 6.454, "c": 10.841, "beta": 124.21}, "sites": [["K", "4e", 0.2335, 0.047, 0.7508], ["Na", "2a", 0, 0, 0], ["Pu", "2d", 0.5, 0, 0.5], ["F", "4e", 0.1568, 0.2057, 0.4446], ["F", "4e", 0.2471, 0.7147, 0.448], ["F", "4e", 0.3508, 0.0436, 0.2533]]}}, "notes_on_the_results": {"notes": ["The lowest orders that were compared lie within 1 meV per magnetic atom of each other, so in this method the crystal would order only below about 10 K, if at all, unless other pairs of spins couple more strongly.", "Through its 6 F, Na shares corners with 6 Pu. Through its 6 F, Pu shares corners with 6 Na. That count leaves out K.", "The magnetic order is undecided, since the lowest states are too close to rank with confidence.", "The band gap is direct, at Γ. Both edges of the gap belong to the majority spin. The conduction bands are as low at a point near k = (0.21, 0, −0.05), to within 0.01 eV. r²SCAN puts the filled 5f levels of plutonium too high and the empty ones too low, so the real gap may be much wider than r²SCAN's, as it was by 1.5 to 2 eV in our tests of three dioxides. Here k is in the reciprocal axes of the conventional cell."]}, "run_times": {"relaxation_and_ground_state": ["The learned potential PET-OMat, first guess at the structure, which DFT may not use (20 atoms): 10 s on 4 vCPUs (Intel Xeon).", "r²SCAN single point, 6 runs (20 atoms, spin-polarised): from 98 s (36 k-points, light settings) to 6.5 min (36 k-points) on 4 vCPUs (Intel Xeon), summing to 15 min.", "r²SCAN single point, 11 runs (spin-polarised): from 31 s (20 atoms, 36 k-points, light settings) to 2.9 min (40 atoms, 60 k-points) on 16 vCPUs, summing to 14 min.", "r²SCAN relaxation (20 atoms, 36 k-points, spin-polarised, 7 steps): 2.2 min on 16 vCPUs (Intel Xeon).", "r²SCAN single point with band energies, 3 runs (20 atoms, spin-polarised): from 14 s (24 k-points, bands at 16 k-points) to 2.1 min (120 k-points, bands at 85 k-points) on 16 vCPUs, summing to 3.9 min.", "r²SCAN+SOC single point with band energies, 2 runs (20 atoms, 24 k-points): 2.8 min (bands at 16 k-points) and 13 min (with a search for the band edges over many further k-points) on 16 vCPUs (Intel Xeon).", "Together these used 10 vCPU-hours."]}}